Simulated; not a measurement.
{"formula": "Na2Ag3F8", "space_group": "P-1", "property": "relaxed structure and formation energy", "method": {"name": "r²SCAN", "program": "dft", "known_error": "On oxides and halides in our tests, it missed measured formation enthalpies by 0.07 eV per atom and volumes by 1% on average. Its competing phases and elements may have used any of our builds. Put on one zero, their energies agreed within 0.13 meV per atom in nine of ten, but about one magnetic run in fifty ended in another state."}, "notes": ["A learned potential took the relaxation's first steps, and DFT finished it. No distortion of lower symmetry was looked for, except any that an order of spins or orbitals brings, so the crystal may be unstable against one.", "The hull is built from a list of measured and predicted phases of these elements, in the same method. Most of those were relaxed by a learned potential and then loosely by DFT, which in a few left the potential's cell as it was.", "In our tests the cohesive energies of 22 transition metals missed by 0.4 eV per atom on average, and a compound carries its elements' errors in proportion.", "A label such as Ag1 counts that element's sites, in the structure's order.", "The formation energy is relative to bcc Na, fcc Ag and F₂ molecules.", "Its gap is called direct or indirect in the zone of the magnetic cell, which is twice as large as the crystal's primitive cell and folds its bands.", "r²SCAN can choose the wrong magnetic order, or give one to a crystal that really has none."], "caution": "Some of these results are doubtful; see the notes after them.", "structure": {"cell": {"a": 5.767, "b": 6.497, "c": 6.509, "alpha": 61.89, "beta": 69.58, "gamma": 72.89}, "sites": [["Na", "2i", 0.1435, 0.3024, 0.2676], ["Ag", "1a", 0, 0, 0], ["Ag", "2i", 0.4718, 0.7557, 0.2706], ["F", "2i", 0.0664, 0.8993, 0.3354], ["F", "2i", 0.1094, 0.3274, 0.8972], ["F", "2i", 0.3915, 0.4322, 0.3698], ["F", "2i", 0.4698, 0.9076, 0.8413]], "relaxed_in": "r²SCAN", "before_relaxation": {"source": "a calculated one from the Alexandria database", "space_group": "C2/m", "cell": {"a": 11.185, "b": 6.832, "c": 5.932, "beta": 107.2}, "sites": [["Na", "4i", 0.2811, 0, 0.851], ["Ag", "2a", 0, 0, 0], ["Ag", "4h", 0, 0.2548, 0.5], ["F", "4i", 0.1125, 0, 0.4768], ["F", "4i", 0.3939, 0, 0.5683], ["F", "8j", 0.1231, 0.209, 0.9526]]}}, "values": {"formation_energy_eV_per_atom": -1.781, "energy_above_hull_meV_per_atom": 57, "cohesive_energy_eV_per_atom": 3.15, "band_gap_eV": 0.98, "gap_is_direct": false, "least_direct_gap_eV": 1.04, "density_g_per_cm3": 4.35, "volume_Å3_per_atom": 15.31, "magnetic_order": "antiferromagnetic", "kind_of_order_is_decided_in_this_method": false, "net_moment_μB_per_formula_unit": 0.0, "dimensions_of_bonding": 3, "is_polar": false, "nearest_neighbours_Å": {"Ag–F": 2.03, "Na–F": 2.26}, "neighbours": {"Na": "6 F at 2.26 to 2.59 Å [distorted NaF₆ trigonal prism]", "Ag1": "6 F (2 at 2.10, 2 at 2.13 and 2 at 2.54 Å) [AgF₆ octahedron, uneven bonds, angles 79 to 101°]", "Ag2": "6 F at 2.03 to 2.49 Å [AgF₆ octahedron, uneven bonds, angles 79 to 112°]", "F1 and F2": "2 Ag at 2.10 to 2.29 Å and 2 Na at 2.33 to 2.59 Å", "F3": "2 Ag at 2.03 and 2.37 Å and 1 Na at 2.26 Å", "F4": "3 Ag (1 at 2.05, 1 at 2.49 and 1 at 2.54 Å) and 1 Na at 2.31 Å"}, "shortest_distances_of_other_pairs_Å": {"Ag–Ag": 3.28, "Na–Ag": 3.49, "Na–Na": 3.82}, "lowest_mixture_of_other_formulas": [{"formula": "Na2AgF4", "space_group": "P2_1/c", "share_of_atoms": 0.538, "formation_energy_eV_per_atom": -2.275, "structure_is_from": "the Materials Project"}, {"formula": "AgF2", "space_group": "Pbca", "share_of_atoms": 0.462, "formation_energy_eV_per_atom": -1.328, "structure_is_from": "the Materials Project"}], "energy_above_that_mixture_meV_per_atom": 57}, "notes_on_the_results": {"notes": ["The crystal's relaxation began in space group C2/m with 13 atoms in the primitive cell, and didn't keep that symmetry.", "Through its 6 F, Na shares edges with 2 Na and 3 Ag, and corners with 7 Ag. Through its 6 F, Ag1 shares edges with 2 Na and 4 Ag, and corners with 6 Na. Through its 6 F, Ag2 shares edges with 2 Na and 4 Ag, and corners with 4 Na.", "Another structure of this formula, one from Alexandria in space group C2/m, lies 5 meV per atom above the crystal, which counts as a tie, and has nearly the same volume.", "The magnetic order is undecided, since the lowest states are too close to rank with confidence.", "The gap depends on the order: in r²SCAN and on the same k-points, another state, with a net moment of 3.0 μB per formula unit, has a gap that is 0.13 eV narrower.", "Without a U, the gap in r²SCAN of a compound with moments on an open d shell can be several times too narrow."]}, "run_times": {"relaxation_and_ground_state": ["The learned potential PET-MAD, first guess at the structure, which DFT may not use (13 atoms): 13 s on 4 vCPUs (AMD EPYC).", "r²SCAN single point, 2 runs (13 atoms): 12 s (135 k-points, light settings) and 14 s (48 k-points, spin-polarised) on 4 vCPUs (Intel Xeon).", "r²SCAN single point, 44 runs (spin-polarised): from 5 s (13 atoms, 135 k-points, light settings) to 3.1 min (26 atoms, 256 k-points) on 16 vCPUs, summing to 21 min.", "r²SCAN relaxation, 9 runs (spin-polarised): from 14 s (13 atoms, 196 k-points, 2 steps) to 3.6 min (26 atoms, 256 k-points, 6 steps) on 16 vCPUs (Intel Xeon), summing to 12 min.", "r²SCAN single point with band energies, 2 runs (26 atoms, 256 k-points, spin-polarised): 99 s (bands at 67 k-points) and 2.2 min (bands at 211 k-points) on 16 vCPUs (Intel Xeon).", "Together these used 10 vCPU-hours."]}}